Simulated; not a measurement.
{"formula": "BaCaGaF7", "space_group": "P2/c", "property": "electric field gradients and quadrupole couplings", "method": {"name": "r²SCAN", "program": "dft", "known_error": "In our tests on 74 crystals, 83 quadrupole couplings of various elements lay typically 10% from the measured ones, and within 25% four times in five, though small ones can be far off."}, "notes": ["The gradients are for atoms at rest. Vzz is the tensor's principal value of largest size. A coupling is the size of eQVzz/h, for the isotope's tabulated quadrupole moment Q (Stone, IAEA, INDC(NDS)-0833, 2021). A site's number counts its element's sites in the structure's order.", "The remaining notes are on the crystal's structure and ground state.", "The gap of a halide in r²SCAN is typically 25 to 35% too narrow, by our tests."], "values": {"sites": {"Ba": {"Vzz_1e21_V_per_m2": 7.67, "asymmetry": 0.47, "isotope": "137Ba", "quadrupole_coupling_size_MHz": 43.8, "highest_NQR_line_MHz": 22.7}, "Ca1": {"Vzz_1e21_V_per_m2": 2.26, "asymmetry": 0.17, "isotope": "43Ca", "quadrupole_coupling_size_MHz": 2.23, "highest_NQR_line_MHz": 0.477}, "Ca2": {"Vzz_1e21_V_per_m2": -2.97, "asymmetry": 0.69, "isotope": "43Ca", "quadrupole_coupling_size_MHz": 2.93, "highest_NQR_line_MHz": 0.596}, "Ga": {"Vzz_1e21_V_per_m2": -1.27, "asymmetry": 0.79, "Vzz_axis": "at 27° to its shortest bond (to F)", "isotope": "69Ga", "quadrupole_coupling_size_MHz": 5.23, "highest_NQR_line_MHz": 2.88}, "F1": {"Vzz_1e21_V_per_m2": 6.79, "asymmetry": 0.14}, "F2": {"Vzz_1e21_V_per_m2": 5.85, "asymmetry": 0.18}, "F3": {"Vzz_1e21_V_per_m2": -2.45, "asymmetry": 0.21}, "F4": {"Vzz_1e21_V_per_m2": 7.53, "asymmetry": 0.1}, "F5": {"Vzz_1e21_V_per_m2": 6.99, "asymmetry": 0.14}, "F6": {"Vzz_1e21_V_per_m2": 8.1, "asymmetry": 0.21}, "F7": {"Vzz_1e21_V_per_m2": 8.99, "asymmetry": 0.22}}}, "structure": {"cell": {"a": 5.4, "b": 5.417, "c": 19.563, "beta": 103.68}, "sites": [["Ba", "4g", 0.1806, 0.2389, 0.4318], ["Ca", "2e", 0, 0.676, 0.25], ["Ca", "2f", 0.5, 0.2061, 0.25], ["Ga", "4g", 0.3203, 0.2268, 0.6193], ["F", "4g", 0.004, 0.2834, 0.942], ["F", "4g", 0.1525, 0.0255, 0.6773], ["F", "4g", 0.2325, 0.3688, 0.309], ["F", "4g", 0.2537, 0.4936, 0.6751], ["F", "4g", 0.3405, 0.0562, 0.064], ["F", "4g", 0.3756, 0.1317, 0.8163], ["F", "4g", 0.4699, 0.4102, 0.5611]], "relaxed_in": "r²SCAN", "starting_structure": "a calculated one from the Materials Project"}, "ground_state": {"method": "r²SCAN", "program": "dft", "energy_above_hull_meV_per_atom": 0, "magnetic_order": "none"}, "notes_on_the_results": {"notes": ["By Löwdin's projections, Ga's p orbital along the axis of Vzz holds 0.39 electrons, and the two across it 0.38 each on average. These counts move charge from anions to cations, so they compare only between sites with like neighbours, and to about 0.03 electron. In our tests an imbalance of under 0.2 electron followed the gradient poorly."]}, "run_times": {"this_property": ["r²SCAN single point with electric field gradients (40 atoms, 72 k-points): 17 s on 16 vCPUs (AMD EPYC).", "r²SCAN single point (40 atoms, 72 k-points): 21 s on 16 vCPUs (AMD EPYC).", "Together these used 10 vCPU-minutes."]}}